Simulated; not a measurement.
{"formula": "Pb3BiV3O12", "space_group": "Cc", "property": "relaxed structure and ground state", "method": {"name": "AM05", "program": "VASP 6.6.1", "in_general": "The crystal is relaxed with density functional theory in VASP, a plane-wave PAW code, using AM05, a GGA functional, with spin. DFT starts from a learned potential's guess (PET-MAD or PET-OMat) where that lies near the starting structure, and from the starting structure too where the guess goes far. A few collinear magnetic orders are tried wherever a moment survives, and the relaxation keeps the starting symmetry unless such an order lowers it. All this is at 0 K, for perfectly ordered crystals, without zero-point energy, spin–orbit coupling, a Hubbard U or long-range dispersion forces. VASP gives the energies, forces and stresses, and our own optimiser moves the atoms and the cell, with the stress corrected for the finite cutoff.", "caveats": ["Spin–orbit coupling, which is left out, may narrow this gap. In our tests on 266 insulators with bismuth, pooled over methods from PBE and r²SCAN to hybrids and G₀W₀, it took 0.45 eV off the gap in the median, and up to 1.7.", "The real crystal is cubic, with Pb and Bi mixed on one site. This is an ordered model of it."]}, "structure": {"cell": {"a": 10.856, "b": 15.356, "c": 9.392, "beta": 125.31}, "sites": [["Pb", "4a", 0, -0.0002, 0], ["Pb", "4a", 0.0834, 0.4195, 0.3398], ["Pb", "4a", 0.0897, 0.2501, 0.6745], ["Bi", "4a", 0.339, 0.1629, 0.3399], ["V", "4a", 0.2524, 0.372, 0.0938], ["V", "4a", 0.3139, 0.0629, 0.9637], ["V", "4a", 0.4427, 0.31, 0.7084], ["O", "4a", 0.0528, 0.1186, 0.1854], ["O", "4a", 0.0694, 0.3466, 0.9185], ["O", "4a", 0.15, 0.08, 0.7665], ["O", "4a", 0.2544, 0.3295, 0.566], ["O", "4a", 0.2588, 0.4053, 0.2702], ["O", "4a", 0.2835, 0.0771, 0.1241], ["O", "4a", 0.3134, 0.4555, 0.0315], ["O", "4a", 0.3622, 0.2803, 0.151], ["O", "4a", 0.3811, 0.0418, 0.4818], ["O", "4a", 0.4444, 0.1332, 0.9878], ["O", "4a", 0.4758, 0.2065, 0.6657], ["O", "4a", 0.4884, 0.3211, 0.914]], "relaxed_in": "AM05", "starting_structure": "a calculated one from the Materials Project", "before_relaxation": {"space_group": "Cc", "cell": {"a": 11.003, "b": 15.57, "c": 9.503, "beta": 125.3}, "sites": [["Pb", "4a", 0, 0.0002, 0], ["Pb", "4a", 0.0864, 0.4191, 0.3472], ["Pb", "4a", 0.0964, 0.2487, 0.6815], ["Bi", "4a", 0.3428, 0.1626, 0.3451], ["V", "4a", 0.2538, 0.3735, 0.096], ["V", "4a", 0.3171, 0.0626, 0.9686], ["V", "4a", 0.4443, 0.3114, 0.7163], ["O", "4a", 0.055, 0.116, 0.1949], ["O", "4a", 0.0702, 0.3467, 0.9161], ["O", "4a", 0.1553, 0.0787, 0.7672], ["O", "4a", 0.2532, 0.3279, 0.5711], ["O", "4a", 0.2575, 0.405, 0.2728], ["O", "4a", 0.2792, 0.0784, 0.1244], ["O", "4a", 0.314, 0.4598, 0.0364], ["O", "4a", 0.3662, 0.2824, 0.1552], ["O", "4a", 0.3874, 0.0427, 0.491], ["O", "4a", 0.4486, 0.1339, 0.9962], ["O", "4a", 0.4806, 0.208, 0.675], ["O", "4a", 0.4862, 0.3248, 0.9222]]}}, "values": {"volume_Å3_per_atom": 16.81, "density_g_per_cm3": 6.11, "band_gap_eV": 2.59, "least_direct_gap_eV": 2.7, "magnetic_order": "none"}, "notes_on_the_results": {"notes": ["Relaxed Pb₃BiV₃O₁₂: space group Cc, 38 atoms in the primitive cell, 16.81 Å³ per atom, 6.11 g/cm³", "Neighbours: Pb1 has 6 O at 2.31 to 2.84 Å. Pb2 and Pb3 have 6 O (3 at 2.30 to 2.40 and 3 at 2.70 to 2.84 Å). Bi has 6 O (3 at 2.16 to 2.19 and 3 at 2.60 to 2.65 Å). V1, V2 and V3 have 4 O at 1.69 to 1.74 Å [VO₄ tetrahedron]. O1, O8 and O11 have 1 V at 1.72 to 1.73 Å, 1 Pb at 2.35 to 2.40 Å and 1 Bi at 2.60 to 2.65 Å. O2, O6 and O9 have 1 V at 1.73 to 1.74 Å, 1 Bi at 2.16 to 2.19 Å (V–O–Bi 142 to 144°) and 1 Pb at 2.82 to 2.84 Å. O3, O4, O5, O7, O10 and O12 have 1 V at 1.69 to 1.70 Å and 2 Pb (1 at 2.30 to 2.39 and 1 at 2.67 to 2.84 Å). The shortest Bi–V distance is 3.71 Å and Pb–V 3.72 Å.", "Elemental O couldn't be calculated in AM05, so there is no formation energy.", "Magnetism: no moments survive from a start with parallel spins.", "Band gap (AM05): 2.59 eV, indirect, from the zone-boundary point k = (1, 0, −0.5) to the zone-boundary point k = (0.5, 0.5, 0). The least direct gap is 2.70 eV, at a point near k = (0.01, 1, 0.38). Spin–orbit coupling, which is left out, may narrow this gap. In our tests on 266 insulators with bismuth, pooled over methods from PBE and r²SCAN to hybrids and G₀W₀, it took 0.45 eV off the gap in the median, and up to 1.7. Here k is in the reciprocal axes of the conventional cell."]}, "run_times": {"this_calculation": ["The learned potential PET-OMat, first guess at the structure, which DFT may not use (38 atoms): 11 s on 4 vCPUs (AMD EPYC).", "VASP, AM05 single point, 2 runs (38 atoms): 2.7 min (8 k-points, spin-polarised, light settings) and 11 min (36 k-points) on 32 vCPUs.", "The learned potential PET-OMat, finite-difference Hessian to precondition DFT's relaxation (38 atoms): 21 s on 4 vCPUs (AMD EPYC).", "VASP, AM05 relaxation (38 atoms, 8 k-points, 5 steps): 7.4 min on 32 vCPUs (Intel Xeon).", "VASP, AM05 single point with band energies (38 atoms, 3×3×3 k-mesh, bands at 145 k-points): 50 min on 32 vCPUs (Intel Xeon).", "Together these used 38 vCPU-hours."]}}